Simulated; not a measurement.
{"formula": "La2ScAs2", "space_group": "P4/mbm", "property": "orbital make-up of the electronic states", "method": {"name": "r²SCAN+rVV10, with Löwdin's projections of the states", "program": "our DFT code", "known_error": "In our tests on 61 crystals, our DFT code and VASP agreed within 0.05 eV on a centre and 1 point on a share nine times in ten, but another choice of orbitals often changes a share by 10 to 60% of itself, and typically moves a centre by 0.1 eV, or by 0.3 for an early metal's d and 0.7 for a metal's p."}, "notes": ["Our DFT code projects the states on free atoms' orbitals, made orthogonal by Löwdin's method, and our own script averages over energy, so counts and shares are approximate.", "A shell's centre is the mean energy of the middle 80% of its filled states, over all its element's atoms, and its marks are the means around their 10% and 90% points. Its count includes its share of the bonds, so a formally empty shell has one too.", "Energies are from the Fermi level, and states are counted down to −12 eV, or −17 for La 5d, Sc 3d, As 4s and As 4p. A shell may have gaps between its marks, so its centre is a mean and needn't be a level. Weight in a distant band can pull a mark far out, and the centre too.", "Densities of states are of both spins, and are converged to about 5%, except beside narrow peaks and in dips. Those at the Fermi level are averaged over about 0.1 eV, so beside a steep edge they take in its tail.", "The rest of the states lies in shells that aren't named, such as most elements' outer s, or in no orbital, as between the atoms. Most metals' empty p shells aren't projected on, so their neighbours' counts and shares take in part of that weight.", "The d shells of La and Sc are wide enough to take in part of the neighbours' states, so their weight in the filled states and at the Fermi level can be too high.", "The f shell of La is empty in the free atom, so its count is mixed in from other states, and its weight in the filled states and at the Fermi level depends much on the projection."], "caution": "The crystal's structure or ground state is in some doubt; see the notes after the results.", "values": {"filled_shells": {"La 5d": {"electrons_per_atom": 2.2, "centre_eV": null, "lower_mark_eV": null, "upper_mark_eV": -0.4}, "La 4f": {"electrons_per_atom": 0.2, "centre_eV": -2.15, "lower_mark_eV": -5.1, "upper_mark_eV": -0.3}, "Sc 3d": {"electrons_per_atom": 1.6, "centre_eV": -1.63, "lower_mark_eV": -4.8, "upper_mark_eV": -0.1}, "As 4s": {"electrons_per_atom": 1.5, "centre_eV": -10.97, "lower_mark_eV": -11.3, "upper_mark_eV": -10.5}, "As 4p": {"electrons_per_atom": 3.7, "centre_eV": -3.1, "lower_mark_eV": -4.3, "upper_mark_eV": -1.9}}, "states_at_the_fermi_level_per_eV_per_atom": 0.81, "mean_states_per_eV_per_atom_in_ranges_from_the_fermi_level": {"−1.5 to 0 eV": 0.39, "−0.3 to 0 eV": 0.59, "0 to 0.3 eV": 1.01, "0 to 1.5 eV": 1.07}, "shares_at_the_fermi_level_percent": {"La 5d": 44, "Sc 3d": 40, "La 4f": 5, "As 4p": 4, "As 4s": 1, "the rest": 6}, "states_at_the_fermi_level_per_eV_per_atom_of_its_element": {"La 5d": 0.89, "La 4f": 0.1, "Sc 3d": 1.63, "As 4s": 0.011, "As 4p": 0.077}}, "structure": {"cell": {"a": 7.818, "c": 4.219}, "sites": [["La", "4g", 0.1497, 0.6497, 0], ["Sc", "2b", 0, 0, 0.5], ["As", "4h", 0.3387, 0.8387, 0.5]], "relaxed_in": "r²SCAN+rVV10", "starting_structure": "a calculated one from the Alexandria database"}, "ground_state": {"method": "r²SCAN+rVV10", "program": "our DFT code", "energy_above_hull_meV_per_atom": 81, "magnetic_order": "ferromagnetic"}, "notes_on_the_results": {"notes": ["Part of La 5d lies far down, among the s bands, which pull its lower mark down to −7.8 eV, and can pull its centre too, which comes out at −2.64 eV, so neither is given as a value.", "Within 1.5 eV of the Fermi level the density of states, per eV and atom and averaged over about 0.1 eV, is highest (1.40) at the upper end of that range. Within 1.5 eV of the Fermi level it is lowest (0.14) at the lower end of that range.", "The remaining notes are on the crystal's structure and ground state.", "DFT often gives a metal weak moments that the real one lacks, so this one's may not be real."]}, "run_times": {"this_property": ["Our DFT code, r²SCAN+rVV10 single point with density of states, 2 runs (10 atoms, 1,296-point k-mesh for the density of states, spin-polarised): 61 s (225 k-points) and 73 s (637 k-points) on 16 vCPUs (AMD EPYC)."]}}